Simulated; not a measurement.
{"formula": "PrPdSn", "space_group": "P-62m", "property": "relaxed structure and formation energy", "method": {"name": "r²SCAN", "program": "our DFT code", "known_error": "On compounds of trivalent lanthanides with 4f in the core in our tests, it missed measured volumes by 1.5% and five formation enthalpies by 0.1 eV per atom on average. Its competing phases and elements may have used one too. Put on one zero, their energies agreed within 0.13 meV per atom in nine of ten, but about one magnetic run in fifty ended in another state."}, "notes": ["A learned potential took the relaxation's first steps, and DFT finished it. No distortion of lower symmetry was looked for, except any that an order of spins or orbitals brings, so the crystal may be unstable against one.", "The values with spin–orbit coupling rest on a further run, with no atom moved. All the others leave it out. The coupling's change in the states at the Fermi level is from a coarse mesh of k-points, which in our tests left it up to 0.06 per eV per atom off.", "The hull is built from a list of measured and predicted phases of these elements, in the same method. Most of those were relaxed by a learned potential and then loosely by DFT, which in a few left the potential's cell as it was.", "The states at the Fermi level are averaged over about 0.1 eV.", "A label such as Pd1 counts that element's sites, in the structure's order.", "Pr is calculated as trivalent, with its 4f electrons held in the core, so their moment and levels are left out. Its PAW file is pslibrary's, regenerated with an added f projector that was set by agreement with VASP.", "Holding 4f in the core leaves false steps in formation energy from one lanthanide to the next. The energy above the hull mostly cancels these steps. r²SCAN puts grey tin, the reference for Sn, about 0.1 eV per atom too far below white tin, the metal (against the real difference in Mehl et al., arXiv:2010.07168). So a metal's formation energy can be about 0.1 eV too high for each Sn atom, as our fit to measured intermetallics also finds, with a wide scatter. That changes its energy above the hull only where elemental Sn is a competing phase. A frozen 4f shell overstates the lanthanides' contraction. In our r²SCAN tests against measured cells, insulators' volumes were typically 2% too large with Pr or Nd and 1 to 2% too small with Dy to Tm, against 0.5% too large with Y, La or Lu.", "Its values with spin–orbit coupling are our DFT code's without it, plus the changes that VASP finds in r²SCAN, since our DFT code can't add it with our PAW files that hold 4f electrons in the core."], "values": {"formation_energy_eV_per_atom": -0.951, "energy_above_hull_meV_per_atom": 0, "band_gap_eV": 0.0, "states_at_fermi_level_per_eV_per_atom": 0.31, "unenhanced_sommerfeld_coefficient_mJ_per_K2_per_mol_of_atoms": 0.74, "density_g_per_cm3": 8.64, "volume_Å3_per_atom": 23.44, "magnetic_order_without_4f_moments": "none", "formation_energy_with_spin_orbit_eV_per_atom": -0.946, "band_gap_with_spin_orbit_eV": 0.0, "states_at_fermi_level_with_spin_orbit_per_eV_per_atom": 0.32, "dimensions_of_bonding": 3, "is_polar": false, "nearest_neighbours_Å": {"Pd–Sn": 2.82, "Pr–Pd": 3.11}, "neighbours": {"Pr": "5 Pd (4 at 3.11 and 1 at 3.16 Å) and 6 Sn (2 at 3.32 and 4 at 3.45 Å)", "Pd1": "6 Sn at 2.82 Å and 3 Pr at 3.16 Å", "Pd2": "3 Sn at 2.93 Å and 6 Pr at 3.11 Å", "Sn": "4 Pd (2 at 2.82 and 2 at 2.93 Å), 2 Sn at 3.30 Å and 6 Pr (2 at 3.32 and 4 at 3.45 Å)"}, "shortest_distances_of_other_pairs_Å": {"Pr–Pr": 4.0}, "lowest_mixture_of_other_formulas": [{"formula": "Pr3Pd2Sn3", "space_group": "Cmcm", "share_of_atoms": 0.667, "formation_energy_eV_per_atom": -0.936, "structure_is_from": "Alexandria"}, {"formula": "PrPd2Sn", "space_group": "Pnma", "share_of_atoms": 0.333, "formation_energy_eV_per_atom": -0.862, "structure_is_by_analogy": true}], "energy_above_that_mixture_meV_per_atom": -39}, "measured": ["Measured on PrSnPd (Pnma): volume 23.26 Å³/atom (diffraction)."], "structure": {"cell": {"a": 7.653, "c": 4.16}, "sites": [["Pr", "3f", 0.4125, 0, 0], ["Pd", "1a", 0, 0, 0], ["Pd", "2d", "1/3", "2/3", 0.5], ["Sn", "3g", 0.7507, 0, 0.5]], "relaxed_in": "r²SCAN", "before_relaxation": {"source": "a calculated one from the Materials Project", "space_group": "P-62m", "cell": {"a": 7.653, "c": 4.168}, "sites": [["Pr", "3f", 0.413, 0, 0], ["Pd", "1a", 0, 0, 0], ["Pd", "2d", "1/3", "2/3", 0.5], ["Sn", "3g", 0.7504, 0, 0.5]]}}, "notes_on_the_results": {"notes": ["The formation energy is relative to double hcp Pr, fcc Pd (ferromagnetic in r²SCAN, unlike the real metal; the moments lower it by about 10 meV per atom) and grey Sn.", "Another structure of this formula, a measured one (COD 1522795) in space group Pnma, lies 4 meV per atom below the crystal, which counts as a tie, and its volume is about 2% larger.", "The relaxed crystal is itself among the listed phases, one from the Materials Project, and the Materials Project or the COD lists a sample in its space group.", "No lower state came from starting with parallel spins."]}, "run_times": {"relaxation_and_ground_state": ["The learned potential PET-OMat, first guess at the structure, which DFT may not use (9 atoms): 9 s on 4 vCPUs (AMD EPYC).", "Our DFT code, r²SCAN single point, 5 runs (9 atoms): from 12 s (225 k-points, light settings) to 28 s (588 k-points) on 4 vCPUs (AMD EPYC), summing to 1.8 min.", "Our DFT code, r²SCAN relaxation (9 atoms, 225 k-points, 4 steps): 27 s on 4 vCPUs (AMD EPYC).", "Our DFT code, r²SCAN single point with band energies (9 atoms, 250 k-points, bands at 120 k-points): 15 s on 16 vCPUs (AMD EPYC)."]}}